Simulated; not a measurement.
{"formula": "Zr3IBr7", "space_group": "P3m1", "property": "refractive index and optical absorption", "method": {"name": "r²SCAN+rVV10 by independent particles, moved to HSE06's gap, without excitons, local fields, phonons or spin–orbit coupling", "program": "dft", "known_error": "We have no test on magnets, and in our tests on 54 other crystals with direct gaps over 1.2 eV, it missed the refractive index measured below the gap by 3% on average."}, "notes": ["In a magnet one shift for all transitions is crude, and those within an ion's own shell, which colour many such crystals, are missing. Local fields would lower the index and the absorption most for light polarised perpendicular to its layers. In our tests on four layered semiconductors, that index less the one within the layers was 0.2 to 0.6 too high, so a large birefringence may be half the real one, and a small one many times too small or of the wrong sign. If p, d or f levels of I form a band edge, spin–orbit coupling mixes them, which can brighten a weak or forbidden transition, though not one that parity forbids, and can shrink the spread between polarisations.", "The onsets share the error of HSE06's gap. We have no test on such magnets, and in our tests on 44 magnetic insulators of 3d metals HSE06 missed the measured gap by 0.7 eV on average.", "Coordinates of k are in the reciprocal axes of the conventional cell.", "The remaining notes are on the crystal's structure and ground state.", "Without a U, the gap in r²SCAN+rVV10 of a compound with moments on an open d shell can be several times too narrow.", "r²SCAN+rVV10 can choose the wrong magnetic order, or give one to a crystal that really has none."], "caution": "Some of these results are doubtful; see the notes after them.", "values": {"refractive_index_at_long_wavelengths": 2.36, "electronic_permittivity": 5.56, "refractive_index_at_589_nm": 2.63, "refractive_index_at_589_nm_by_polarisation": {"across c": 2.71, "along c": 2.47}, "birefringence_at_long_wavelengths": 0.286, "birefringence_at_589_nm": 0.238, "abbe_number": null, "onset_of_direct_absorption_at_1_per_μm_eV": 1.57, "onset_above_band_gap_eV": 0.18, "onset_of_direct_absorption_at_10_per_μm_eV": 2.73, "direct_absorption_at_589_nm_per_μm": 4.5, "efficiency_of_an_ideal_solar_cell_0.5_μm_thick_by_direct_absorption_percent": 25.4}, "structure": {"cell": {"a": 7.44, "c": 6.909}, "sites": [["Zr", "3d", 0.1436, 0.8564, 0], ["I", "1a", 0, 0, 0.3224], ["Br", "1b", "1/3", "2/3", 0.7785], ["Br", "3d", 0.5011, 0.4989, 0.2122], ["Br", "3d", 0.8296, 0.1704, 0.7523]], "relaxed_in": "r²SCAN+rVV10", "starting_structure": "a calculated one from the Alexandria database"}, "ground_state": {"method": "r²SCAN+rVV10", "program": "dft", "energy_above_hull_meV_per_atom": 0, "magnetic_order": "ferromagnetic", "kind_of_order_is_decided_in_this_method": false}, "notes_on_the_results": {"notes": ["Every transition is moved up by 0.50 eV, which makes the least direct gap 1.45 eV, as in HSE06. The band gap in HSE06 is 1.39 eV, and without phonons nothing is absorbed between the two.", "The transition across r²SCAN+rVV10's least direct gap, at a point near k = (0, 0, 0.23), is weak: its Kane energy 2|p|²/m is 0.04 eV, as a mean over polarisations (0.06 across c and 0.00 along c). That is summed over the 2 transitions within about 0.03 eV of the lowest. The first transition at that point whose mean Kane energy is 1 eV or more lies 2.07 eV higher.", "Some polarisation reaches 1 per μm at 1.47 eV, and at 2.14 eV all of them do, a spread of 0.67 eV. By axis, it is first reached at 1.47 eV across c and 2.14 eV along c. In between, the strongest absorption falls back to 0.55 per μm, at 1.88 eV.", "Up to 8 eV, the mean ε₂, smoothed by 0.1 eV, has peaks of 1.3 at 2.2 eV, 6.5 at 3.5 eV, 3.5 at 5.0 eV and 6.6 at 7.5 eV.", "Light of 589 nm lies above the direct gap, so the index there is the real part of a complex one, which we haven't tested and which can change fast with the wavelength. The mean index rises by 0.1855 from 656 to 486 nm, for an Abbe number of 8.8, which doesn't count, since the crystal absorbs at or near those wavelengths.", "Sunlight (AM1.5G) offers 33.3 mA/cm² above the band gap of 1.39 eV, of which a film 500 nm thick on a mirror, with no reflection at its front, absorbs 25.4 by direct transitions. With only the radiative loss of a perfect absorber with that gap, a film's efficiency would be 25.4%.", "The remaining notes are on the crystal's structure and ground state.", "The magnetic order is undecided, since the lowest states are too close to rank with confidence.", "The gap depends on the order: in r²SCAN+rVV10 and on the same k-points, another state, with opposed spins and no net moment, has a gap that is 0.16 eV wider."]}, "run_times": {"this_property": ["HSE06 single point with band energies (11 atoms, 3×3×3 k-mesh, bands at 6 k-points, spin-polarised): 43 s on 16 vCPUs (AMD EPYC).", "r²SCAN+rVV10 single point with independent-particle optics (11 atoms, 144 k-points, 126 bands, k·p interpolation between the k-points, spin-polarised): 28 s on 16 vCPUs (AMD EPYC).", "r²SCAN+rVV10 single point with independent-particle optics (11 atoms, 144 k-points, 1 k-point for the optics, 33 empty bands, spin-polarised): 42 s on 16 vCPUs (AMD EPYC).", "Together these used 30 vCPU-minutes."]}}